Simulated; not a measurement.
{"formula": "CsRb2CuCl5", "space_group": "Ibam", "property": "refractive index and optical absorption", "method": {"name": "r²SCAN+rVV10 by independent particles, moved to HSE06's gap, without excitons, local fields, phonons or spin–orbit coupling", "program": "dft", "known_error": "We have no test on magnets, and in our tests on 54 other crystals with direct gaps over 1.2 eV, it missed the refractive index measured below the gap by 3% on average."}, "notes": ["The onsets share the error of HSE06's gap. In our tests on 44 magnetic insulators of 3d metals, HSE06 missed the measured gap, mostly an edge of absorption, by 0.7 eV on average, and was usually too wide.", "Coordinates of k are in the reciprocal axes of the conventional cell.", "The remaining notes are on the crystal's structure and ground state.", "Without a U, the gap in r²SCAN+rVV10 of a compound with moments on an open d shell can be several times too narrow.", "r²SCAN+rVV10 can choose the wrong magnetic order, or give one to a crystal that really has none."], "caution": "Some of these results are doubtful; see the notes after them.", "values": {"refractive_index_at_long_wavelengths": 1.66, "electronic_permittivity": 2.77, "refractive_index_at_589_nm": 1.74, "refractive_index_at_589_nm_by_polarisation": {"along a": 1.71, "along b": 1.72, "along c": 1.79}, "birefringence_at_long_wavelengths": 0.047, "birefringence_at_589_nm": 0.076, "abbe_number": null, "onset_of_direct_absorption_at_1_per_μm_eV": 2.38, "onset_above_band_gap_eV": 0.06, "onset_of_direct_absorption_at_10_per_μm_eV": 3.68, "direct_absorption_at_589_nm_per_μm": 0, "efficiency_of_an_ideal_solar_cell_0.5_μm_thick_by_direct_absorption_percent": 13.0}, "structure": {"cell": {"a": 8.526, "b": 8.939, "c": 14.35}, "sites": [["Cs", "4a", 0, 0, 0.25], ["Rb", "8j", 0.1675, 0.3373, 0], ["Cu", "4b", 0.5, 0, 0.25], ["Cl", "4c", 0, 0, 0], ["Cl", "16k", 0.1231, 0.3484, 0.35]], "relaxed_in": "r²SCAN+rVV10", "starting_structure": "a calculated one from the Alexandria database"}, "ground_state": {"method": "r²SCAN+rVV10", "program": "dft", "energy_above_hull_meV_per_atom": 11, "magnetic_order": "ferromagnetic", "kind_of_order_is_decided_in_this_method": false}, "notes_on_the_results": {"notes": ["Every transition is moved up by 1.63 eV, which makes the least direct gap 2.34 eV, as in HSE06. The band gap in HSE06 is 2.32 eV, and without phonons nothing is absorbed between the two.", "The transition across r²SCAN+rVV10's least direct gap, at a point near k = (0.39, 0, 0), is forbidden or nearly so: its Kane energy 2|p|²/m is under 0.01 eV. No transition at that point up to 3.0 eV higher has a mean Kane energy of 1 eV.", "The polarisations' onsets lie close together: their spread, from where one reaches 1 per μm to where all do, is 0.04 eV.", "Up to 9 eV, the mean ε₂, smoothed by 0.1 eV, has 5 peaks, of which the lowest in energy and the most prominent are 0.66 at 2.7 eV, 0.93 at 3.7 eV, 1.4 at 5.4 eV and 0.96 at 6.3 eV.", "The mean index rises by 0.0655 from 656 to 486 nm, for an Abbe number of 11.3, which doesn't count, since the crystal absorbs at or near those wavelengths.", "Sunlight (AM1.5G) offers 8.6 mA/cm² above the band gap of 2.32 eV, of which a film 500 nm thick on a mirror, with no reflection at its front, absorbs 7.0. With only the radiative loss of a perfect absorber with that gap, a film's efficiency would be 13.0%. That is as uncertain as the absorption near the edge.", "The shift exceeds the gap that it corrects, so the strength of the absorption near the edge is uncertain. Where that absorption is strong, the index is uncertain too, even at long wavelengths. In a magnet one shift for all transitions is crude, and those within an ion's own shell, which colour many such crystals, are missing.", "The remaining notes are on the crystal's structure and ground state.", "The crystal's relaxation began in space group I4/mcm with 18 atoms in the primitive cell, and didn't keep that symmetry.", "The magnetic order is undecided, since the lowest states are too close to rank with confidence.", "The gap depends on the order: in r²SCAN+rVV10 and on the same k-points, another state, with opposed spins and no net moment, has a gap that is 0.06 eV wider."]}, "run_times": {"this_property": ["HSE06 single point with band energies (18 atoms, 16 k-points, bands at 5 k-points, spin-polarised): 75 s on 16 vCPUs (Intel Xeon).", "r²SCAN+rVV10 single point with independent-particle optics (18 atoms, 72 k-points, 36-point k-mesh for the optics, 178 bands, k·p interpolation between the k-points, spin-polarised): 2.2 min on 16 vCPUs (Intel Xeon).", "r²SCAN+rVV10 single point with independent-particle optics (18 atoms, 72 k-points, 1 k-point for the optics, 29 empty bands, spin-polarised): 1.7 min on 16 vCPUs (Intel Xeon).", "Together these used 83 vCPU-minutes."]}}